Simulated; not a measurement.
{"formula": "Cs2AgGdBr6", "space_group": "Fm-3m", "property": "band gap", "method": {"name": "HSE06, without phonons or spin–orbit coupling", "program": "dft", "known_error": "In our tests on ten ionic halides to which it gave 4 to 6 eV, HSE06 was 1.1 to 2.6 eV narrower than the measured band gap."}, "notes": ["The least direct gap is taken within one spin.", "HSE06 with spin–orbit coupling isn't set up here for magnets.", "The remaining notes are on the crystal's structure and ground state.", "r²SCAN+rVV10 can choose the wrong magnetic order, or give one to a crystal that really has none."], "caution": "The crystal's structure or ground state is in some doubt; see the notes after the results.", "values": {"band_gap_eV": 4.54, "gap_type": "indirect", "valence_top_at": "L", "conduction_bottom_at": "Γ", "least_direct_gap_eV": 4.78, "least_direct_gap_at": "L", "band_gap_with_spin_orbit_eV": null}, "structure": {"cell": {"a": 11.203}, "sites": [["Cs", "8c", 0.25, 0.25, 0.25], ["Ag", "4a", 0, 0, 0], ["Gd", "4b", 0.5, 0.5, 0.5], ["Br", "24e", 0.2505, 0, 0]], "relaxed_in": "r²SCAN+rVV10", "starting_structure": "a guess, made by putting other elements into another crystal's structure, and relaxing or resizing it with learned potentials"}, "ground_state": {"method": "r²SCAN+rVV10", "program": "dft", "energy_above_hull_meV_per_atom": 0, "band_gap_eV": 2.87, "magnetic_order": "ferromagnetic", "kind_of_order_is_decided_in_this_method": false}, "notes_on_the_results": {"notes": ["Both edges belong to the majority spin.", "The remaining notes are on the crystal's structure and ground state.", "The magnetic order is undecided, since the lowest states are too close to rank with confidence. The spins lie 7.9 Å or more apart and hardly couple, so they would be paramagnetic at all but the lowest temperatures."]}, "run_times": {"this_property": ["HSE06 single point with band energies (10 atoms, 3×3×3 k-mesh, bands at 3 k-points, spin-polarised): 61 s on 16 vCPUs (Intel Xeon)."]}}